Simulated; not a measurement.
{"title": "Diffusion of Hf through NiAl, by Ni vacancies", "series": ["Guests in NiAl, on the Ni site", "Hf in intermetallic compounds, on a host atom's site"], "method": "Plane-wave PAW DFT in our DFT code, in a neutral periodic cell of the ideal crystal, of fixed size, at 0 K, with no zero-point energy or spin–orbit coupling. The learned potential PET-OMat-S 1.0 proposed starting structures, and gives none of the values. r²SCAN relaxed them with quicker settings: a 2×2×2 k-mesh, a smearing of 0.2 eV, coarser grids, larger cores for a host's late metals, and plane waves that fade out around 390 eV. r²SCAN's energies are single points at those structures, on a 6×6×6 mesh (interpolated from a coarser one) with that cutoff at 510 eV and a search for lower electronic and magnetic states, and are extrapolated from a smearing of 0.1 eV to none. PBEsol, RPBE and optB86b-vdW gave single points on the coarse mesh, with spin only where r²SCAN has moments and with those structures stretched to each one's own lattice, and take r²SCAN's correction for the mesh.", "search": "The potential found 8 forms and tried 54 paths between them. r²SCAN then made 9 relaxations, screened the saddles that could matter by single points, and made 5 climbing-image elastic bands, from bent starts. No saddle's vibrations were calculated. The search allows one vacancy, within 5.2 Å of the guest, and at most one host atom on a wrong site, so it leaves out clusters of vacancies. This is diffusion through the perfect lattice, while in a real film grain boundaries are often much faster.", "definitions": "The migration barrier is the highest saddle of the lowest path found on which the guest can travel without end, over the defect's lowest form. The pair has to travel as a whole, so the vacancy must also get round the guest, or leave it and come back. A binding energy is positive where the two attract. The activation energies are the highest saddle over the lone guest on its site, with and without the cost of making the vacancy, and hold at low temperature while few guests are paired. But where a vacancy costs less than the binding energy, most guests on these sites are paired in equilibrium, so the one with equilibrium vacancies counts from the pair, and equals the migration barrier. Clusters aren't allowed for. A guest that prefers another sort of site has to pay that difference too. A removed host atom goes to a reservoir at either of two limits. Each is where the host meets that pure element (face-centred cubic Ni; face-centred cubic Al) or, if that comes first, where the other element's vacancies cost nothing. Each method has its own limits, which are named as in r²SCAN. These are outer bounds, which ignore antisites, the host's other compounds and any that the guest would form. A relaxation volume is by how much the defect would swell a free crystal, and directions are on the conventional cell's three axes.", "known_errors": "Against measurements, the main method's activation energies with equilibrium vacancies, taken at a pure element's chemical potential or midway between the two and not at these records' narrower limits, were 51% off on average (2.25 eV, and at worst 101% too high, for Mo in MoSi₂) for 10 cases in TiC, ZrC, NbC, NiAl, MoSi₂, TiSi₂, CoSi₂ and TiN, and 9 were too high. That misses our mark for the values. The other functionals erred alike. The cell's size and the search's limits explain a part. The rest, which wasn't tested, is probably that real samples are off stoichiometry, and diffuse by clusters of defects or along boundaries. So diffusion in a real film may be many decades faster. The barrier wasn't checked apart from the other terms. In tests, a final mesh 1.6 times as dense moved 9 barriers by 0.01 eV on average (0.4% of their size, and 0.03 eV at most), and 21 vacancies' formation energies by 0.03 eV on average (1.4% of their size, and 0.13 eV at most). Cells of twice the size moved 14 barriers by 0.09 eV on average (3.0% of their size, and 0.39 eV at most), and 12 vacancies' formation energies by 0.07 eV on average (2.3% of their size, and 0.29 eV at most). VASP in our DFT code's place moved 7 barriers by 0.01 eV on average (0.3% of their size, and 0.02 eV at most), and 4 vacancies' formation energies by 0.01 eV on average (0.3% of their size, and 0.02 eV at most). The search can miss a lower path or form. Of 53 routes that a test searched again, twice as hard and with other potentials, 4 ended with a saddle or a resting form over 0.1 eV lower, and 2 with one that much higher, by up to 23% of the barrier. Binding energies are less sure in proportion. The denser mesh moved 7 of them by 0.03 eV on average (9% of their size, and 0.06 eV at most), and the larger cells moved 10 by 0.04 eV (10%, and 0.14 eV at most).", "doubts": ["Some of these results are doubtful; see the notes after them."], "host": {"name": "NiAl", "structure": "CsCl type", "space_group": "Pm-3m (221)", "r²SCAN lattice constants, Å": [2.864, 2.864, 2.864], "r²SCAN bulk modulus, GPa": 176, "supercell": "108 sites, at least 12.15 Å from their images", "formation energy, eV per atom": {"r²SCAN": -0.67, "PBEsol": -0.67, "RPBE": -0.64, "optB86b-vdW": -0.66}, "r²SCAN mean Bader charges, e": {"Ni": -1.94, "Al": 1.94}, "r²SCAN chemical potentials, in eV from the pure elements'": {"Ni-rich": {"Ni": 0.0, "Al": -1.35}, "Al-rich (where Ni vacancies cost nothing)": {"Ni": -1.06, "Al": -0.29}}}, "values": {"migration barrier, eV": {"r²SCAN": 2.77, "PBEsol": 2.61, "RPBE": 2.4, "optB86b-vdW": 2.47}, "vacancy's formation energy, eV": {"against pure Ni": {"r²SCAN": 1.06, "PBEsol": 1.12, "RPBE": 1.04, "optB86b-vdW": 1.06}, "Ni-rich": {"r²SCAN": 1.06, "PBEsol": 1.12, "RPBE": 1.04, "optB86b-vdW": 1.06}, "Al-rich (where Ni vacancies cost nothing)": {"r²SCAN": 0.0, "PBEsol": 0.0, "RPBE": 0.0, "optB86b-vdW": 0.0}}, "activation energy with equilibrium vacancies, eV": {"Ni-rich": {"PBEsol": 3.38, "RPBE": 3.13, "optB86b-vdW": 3.22}, "Al-rich (where Ni vacancies cost nothing)": {"r²SCAN": 2.77, "PBEsol": 2.61, "RPBE": 2.4, "optB86b-vdW": 2.47}}, "r²SCAN binding energy of a pair 4.96 Å apart, partly with the quicker settings, eV": 0.15, "the path's highest hop that moves the guest": {"in which": "an atom of Al moves 2.39 Å and the guest moves 2.3 Å", "its top over the lowest pair, eV": {"r²SCAN": 1.18, "PBEsol": 1.11, "RPBE": 1.04, "optB86b-vdW": 1.08}}, "directions": "That barrier is for travel in all three dimensions."}, "rates": {"about": "Each is log₁₀ of a rate in s⁻¹, as ν exp(−E/kT) with that functional's energy. ν is 5.1 THz, the frequency in a sine-shaped well of the limiting hop's r²SCAN height, length and mass. That leaves out the entropy and the number of equivalent hops, which can add two or more decades, and an error of 0.1 eV is 0.75 decades at 400 °C.", "one pair's passages over the highest saddle": {"100 °C": {"r²SCAN": -24.7, "PBEsol": -22.6, "RPBE": -19.7, "optB86b-vdW": -20.6}, "400 °C": {"r²SCAN": -8.0, "PBEsol": -6.9, "RPBE": -5.2, "optB86b-vdW": -5.8}, "800 °C": {"r²SCAN": -0.3, "PBEsol": 0.4, "RPBE": 1.4, "optB86b-vdW": 1.1}}}, "the lowest form, in r²SCAN": {"form": "The guest is on a site of Al, 0.2 Å from its centre. Empty or shared site: Ni (2.3 Å from the guest). An atom of Al (2.7 Å from the guest) stands on a site of Ni.", "guest's nearest atoms' distances, Å": {"Ni": [2.52, 2.52, 2.52, 2.59, 2.59, 2.59], "Al": [2.74, 2.84, 2.84, 2.84, 3.04, 3.04, 3.04]}, "guest's Bader charge, e": 1.43, "guest's Bader volume, Å³": 13.1, "guest's moment, μB": 0.0, "relaxation volume, Å³": 12.1, "atoms around the guest (x y z from it, Å)": "Ni 1.37 -1.37 1.61; Ni 1.37 1.61 -1.37; Ni -1.61 -1.37 -1.37; Ni 1.30 1.58 1.58; Ni -1.58 -1.30 1.58; Ni -1.58 1.58 -1.30; Al -1.58 1.58 1.58; Al -0.13 0.13 -2.83; Al 2.83 0.13 0.13; Al -0.13 -2.83 0.13; Al -0.06 0.06 3.04; Al -0.06 3.04 0.06; Al -3.04 0.06 0.06"}, "the highest saddle, in r²SCAN": {"on a hop in which": "an atom of Ni moves 3.0 Å", "that atom's nearest atoms' distances, Å": {"Al": [2.11, 2.3, 2.31], "Hf": [2.4]}, "guest's nearest atoms' distances, Å": {"Ni": [2.4, 2.58, 2.58, 2.6, 2.61, 2.62], "Al": [2.73, 2.84, 2.85, 2.87, 2.96, 3.09, 3.1]}, "guest's moment, μB": 0.0, "relaxation volume, Å³": 18.2, "atoms around the guest (x y z from it, Å)": "Ni -1.70 -0.05 -1.69; Ni -1.30 1.43 1.71; Ni 1.71 1.43 -1.30; Ni -1.23 -1.54 1.70; Ni 1.70 -1.54 -1.23; Ni 1.59 1.34 1.59; Al 1.60 -1.53 1.59; Al 0.31 -0.08 -2.82; Al -2.83 -0.08 0.31; Al 0.18 2.86 0.18; Al 0.08 -2.96 0.08; Al 0.11 0.00 3.09; Al 3.10 0.00 0.10"}, "path": {"about": "Energies here are r²SCAN's with the quicker settings, over form A, which is the lowest with the final ones. These hops can be repeated without end, and each round advances the guest by 2.03 Å along [1 1 0] on average.", "forms": {"A": {"energy, eV": 0.0, "form": "The guest is on a site of Al, 0.2 Å from its centre. Empty or shared site: Ni (2.3 Å from the guest). An atom of Al (2.7 Å from the guest) stands on a site of Ni."}, "B": {"energy, eV": 0.01, "form": "The guest is on a site of Al, 0.16 Å from its centre. Empty or shared site: Ni (2.3 Å from the guest). An atom of Al (2.7 Å from the guest) stands on a site of Ni."}, "C": {"energy, eV": 0.18, "form": "The guest is on a site of Ni, 0.04 Å from its centre. Empty site: Ni (4.0 Å from the guest)."}}, "hops": [{"from": "A", "to": "B", "in which": "an atom of Ni moves 3.0 Å", "top, eV": 2.8}, {"from": "B", "to": "C", "in which": "an atom of Al moves 2.39 Å and the guest moves 2.3 Å", "top, eV": 1.17}, {"from": "C", "to": "B", "in which": "an atom of Al moves 2.39 Å and the guest moves 2.3 Å", "top, eV": 1.17}, {"from": "B", "to": "B", "in which": "an atom of Al moves 2.49 Å and an atom of Al moves 2.49 Å", "top, eV": 1.72}, {"from": "B", "to": "A", "in which": "an atom of Ni moves 3.0 Å", "top, eV": 2.8}]}, "notes_on_the_results": {"doubts": ["A host atom's hop limits the path, and atoms can take wrong sites well under its top. Cycles with two host atoms on wrong sites weren't tried, so the barrier is an upper bound.", "The host's atoms are arranged otherwise in the lowest pair than round the lone vacancy. The other methods take r²SCAN's choice for each, which may itself make their binding energies differ."]}, "run_times": ["r²SCAN relaxation of the perfect supercell, in our DFT code (108 atoms): 32 s on 16 vCPUs (AMD EPYC).", "r²SCAN single points at the full cutoff, on the fine mesh with a search for lower electronic states, and on the coarse mesh, in our DFT code, 7 runs (107 to 108 atoms): 1,017 to 2,316 s each on 16 vCPUs (AMD EPYC, Intel Xeon).", "single points in PBEsol, RPBE, optB86b-vdW, in our DFT code, 4 runs (107 to 108 atoms): 82 to 684 s each on 8 vCPUs (AMD EPYC, Intel Xeon).", "relaxations of a reference crystal or molecule in each functional, in our DFT code, 8 runs (1 to 2 atoms): 6 to 23 s each on 8 vCPUs (AMD EPYC, Intel Xeon).", "a search for forms and paths with the learned potential PET-OMat-S 1.0, which only proposes structures (107 atoms): 624 s on 8 vCPUs (AMD EPYC).", "a stretch of the search for the lowest path, which is many r²SCAN relaxations and elastic bands, in our DFT code (107 atoms): 1,042 s on 16 vCPUs (AMD EPYC).", "a search for single sites' forms with the learned potential PET-OMat-S 1.0, which only proposes structures, 2 runs (107 to 108 atoms): 64 to 409 s each on 4 vCPUs (AMD EPYC).", "r²SCAN relaxations of one site, in our DFT code, 2 runs (107 to 108 atoms): 25 to 29 s each on 8 vCPUs (AMD EPYC)."]}